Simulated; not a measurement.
{"formula": "Li23Sr6", "space_group": "Fm-3m", "property": "surface energy and work function", "of": {"face": "(1 0 0)", "terminations": ["half a plane of Li, with 4 Li at 0.84 Å and Sr at 1.26 Å beneath it as cut", "half a plane of Li, with Li3Sr4 at 1.81 Å beneath it as cut"]}, "method": {"name": "r²SCAN on a slab", "program": "dft", "known_error": "In our r²SCAN tests, work functions were 0.2 eV too low on average and up to 0.7 (37 faces of 16 crystals), and five elements' mean surface energies within 21% of measurement; compounds' are untested."}, "notes": ["The surface stress is rough: in our test on one face of a metal, it went from 0.8 to 1.9 N/m with the mesh and the thickness.", "The cut leaves half of one plane on each side, and a face that ends in a whole plane can have very different values.", "The cut breaks 16.1 Li–Li (3.06 to 3.27 Å), 16.1 Li–Sr (3.64 to 3.79 Å) and 3.6 Sr–Sr (4.35 Å) bonds per nm², for the two new faces together.", "The slab's two sides differ, so its energy and stress are their means, and any pair of numbers is in the order of the terminations.", "The slab is bare and stoichiometric. A learned potential (PET-OMat) chose its cut and starting positions, from which r²SCAN relaxed it, with its middle held. A reconstruction may have been missed, and no other thickness was tried."], "values": {"mean_surface_energy_J_per_m2": 0.49, "work_function_eV": [2.92, 2.86], "mean_tensile_surface_stress_averaged_over_directions_N_per_m": 0.1, "outer_atoms_move_out_from_slab_middle_A": [{"Li": -0.05}, {"Li": -0.3}]}, "structure": {"cell": {"a": 14.932}, "sites": [["Li", "4a", 0, 0, 0], ["Li", "24d", 0, 0.25, 0.25], ["Li", "32f", 0.1213, 0.1213, 0.1213], ["Li", "32f", 0.3226, 0.3226, 0.3226], ["Sr", "24e", 0.2941, 0, 0]], "relaxed_in": "r²SCAN", "starting_structure": "a measured one from the Crystallography Open Database", "slab": {"atoms": 58, "thickness_A": 14.9, "surface_cell": {"a": 10.56, "b": 10.56, "gamma": 90.0}}}, "ground_state": {"method": "r²SCAN", "program": "dft", "energy_above_hull_meV_per_atom": 0, "magnetic_order": "none"}, "notes_on_the_results": {"notes": ["Another cut of this face gives 0.44 J/m², as the mean of its two sides."]}, "run_times": {"this_property": ["The learned potential PET-OMat, first guess at the structure, which DFT may not use (29 atoms): 8 s on 4 vCPUs (Intel Xeon).", "The learned potential PET-OMat, screening and relaxations of candidate slabs, 4 runs: from 53 s (at most 112 atoms, 1 face) to 3.8 min (at most 200 atoms, 4 faces) on 16 vCPUs (AMD EPYC), summing to 8.2 min.", "r²SCAN relaxation in a fixed cell, 7 runs (58 atoms, cell with vacuum): from 27 s to 64 s (both of those: 16 k-points, 4 steps) on 16 vCPUs, summing to 5.2 min.", "r²SCAN single point, 10 runs: from 25 s (58 atoms, 36 k-points, cell with vacuum) to 84 s (29 atoms, 312 k-points) on 16 vCPUs, summing to 8.1 min.", "Together these used 5.7 vCPU-hours.", "These runs were for 7 cuts of its faces together."]}}